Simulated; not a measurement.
{"material": "amorphous Ge₃₆Se₃₂Te₃₂", "nominal_atomic_percent": {"Ge": 36.0, "Se": 32.0, "Te": 32.0}, "how_its_cells_were_made": "A learned potential (a NEP) cooled 6 melts of about 100 atoms (starting temperature 1200 K) at 0.7 K/ps, under 0.3 GPa, and another, PET-MAD, annealed them. VASP, in r²SCAN+rVV10 without spin, then relaxed each glass's atoms and volume at 0 K. The melts were cooled under a load, which was chosen to bring six trial glasses near their measured densities. So fast a quench leaves more disorder than a real glass has, and the composition may really crystallise or unmix.", "cell": "Number 5 of 6. One cell's values scatter about the glass's.", "atoms_in_the_cell": {"Ge": 36, "Se": 32, "Te": 32}, "structure": {"method": "A learned potential's quench, last relaxed in r²SCAN+rVV10 by our DFT code.", "cubic_cell_side_angstrom": 14.764, "positions_angstrom": {"Ge": [[2.25, 14.29, 4.02], [1.58, 2.57, 1.24], [11.52, 0.87, 12.46], [5.5, 12.87, 3.36], [10.99, 13.06, 4.22], [6.65, 0.89, 1.89], [2.71, 1.47, 12.41], [6.04, 9.65, 5.01], [9.98, 9.75, 5.52], [2.01, 2.16, 6.43], [2.49, 7.91, 5.71], [6.74, 9.0, 8.27], [7.02, 11.94, 10.63], [11.75, 3.56, 2.17], [5.04, 5.97, 4.78], [10.37, 6.63, 0.61], [14.43, 7.32, 10.95], [10.48, 0.14, 1.48], [5.47, 1.45, 5.11], [3.84, 7.59, 13.05], [14.23, 10.32, 8.87], [3.48, 4.96, 13.32], [8.34, 8.58, 12.79], [1.44, 4.11, 4.78], [13.7, 10.69, 4.67], [0.03, 4.42, 8.46], [3.97, 13.32, 11.72], [13.27, 13.12, 11.12], [2.53, 6.47, 1.85], [12.37, 7.25, 5.36], [6.8, 6.61, 10.29], [7.7, 4.1, 7.01], [9.58, 2.27, 8.93], [1.36, 10.61, 12.07], [7.11, 5.08, 13.66], [9.66, 13.37, 9.7]], "Se": [[6.79, 10.91, 3.17], [7.66, 14.25, 10.64], [2.11, 14.53, 10.82], [5.35, 8.49, 10.34], [8.56, 0.55, 0.23], [14.15, 11.73, 12.8], [7.05, 14.48, 4.32], [3.72, 12.61, 4.88], [2.67, 3.66, 11.45], [5.11, 10.36, 7.05], [13.28, 12.5, 8.83], [2.99, 5.43, 6.28], [4.8, 12.09, 9.83], [7.25, 2.23, 8.43], [3.47, 8.29, 0.63], [11.12, 8.58, 7.19], [13.5, 0.72, 11.07], [6.7, 7.4, 14.15], [1.18, 2.37, 8.69], [1.71, 10.47, 9.73], [4.35, 8.36, 3.96], [0.95, 0.04, 5.93], [13.14, 12.91, 5.21], [4.22, 5.02, 2.68], [6.37, 4.61, 11.45], [12.83, 8.88, 10.13], [0.04, 9.68, 6.61], [7.98, 8.38, 5.6], [5.26, 13.67, 1.18], [1.06, 1.14, 14.07], [9.47, 12.05, 5.78], [8.99, 7.37, 10.85]], "Te": [[10.63, 8.8, 13.97], [0.82, 10.67, 2.81], [14.08, 2.3, 2.78], [3.58, 1.69, 3.29], [0.93, 8.2, 13.08], [13.79, 4.41, 6.1], [8.88, 7.2, 2.66], [10.87, 12.32, 1.75], [10.87, 0.19, 8.03], [5.3, 3.47, 14.65], [9.51, 4.41, 14.35], [10.26, 5.61, 4.46], [0.8, 13.31, 2.07], [12.75, 5.88, 1.22], [1.25, 5.0, 0.05], [11.64, 9.38, 3.49], [5.19, 0.65, 12.8], [10.18, 4.56, 7.78], [0.8, 7.29, 3.63], [9.69, 2.49, 11.5], [3.34, 11.47, 13.46], [7.07, 3.47, 4.52], [8.85, 10.91, 9.03], [10.84, 13.03, 12.12], [12.5, 1.4, 0.21], [13.07, 5.47, 12.16], [7.44, 11.02, 13.05], [10.54, 0.86, 4.01], [12.68, 3.95, 9.92], [1.38, 6.54, 9.17], [6.11, 6.11, 7.82], [4.37, 1.51, 7.44]]}}, "density": {"method": "The volume that VASP's r²SCAN+rVV10 gave after the learned potential's quench.", "known_error": "It was about 4% under the measured density in 32 chalcogenide glasses and films.", "g_per_cm3": 4.76}, "thermal_conductivity": {"method": "Calculated by the harmonic theory of Allen and Feldman, in r²SCAN+rVV10 without spin, by our plane-wave PAW DFT code. That relaxed the cell's atoms again at its volume, to 0.003 eV/Å, and found its force constants by perturbation theory, at 300 eV and Γ. They were interpolated to 4×4×4 wavevectors, with the long-ranged forces of the Born charges. A mode's diffusivity sums its couplings to the others by the heat flux, and we gave that sum's delta function a Gaussian's standard deviation of 0.35 meV, which is four spacings of the lower half of the modes. The modes have Bose–Einstein statistics, and the structure is frozen at every temperature. Anharmonicity, the long free paths of sound waves, any electrons' heat and a film's interfaces are left out.", "known_error": "It usually reads low, and it failed its check on changes. For about 35 chalcogenide glasses and films at room temperature, it gave a median of about 0.75 of the measured value, and 0.6 to 1.15 for eight in ten. Most bulk selenides read about 0.7, as did Ge₂Sb₂Te₅, the best-measured film, while one laboratory's films and two Te-rich glasses mostly read high. It followed the changes among bulk Ge–Ga–Se glasses, but among like tellurides it did worse than assuming none. Other temperatures are unchecked, and many such glasses soften or crystallise below 600 K.", "at_300_k_w_per_m_k": 0.142, "along_x_y_and_z_at_300_k_w_per_m_k": [0.143, 0.162, 0.123], "by_temperature_w_per_m_k": {"100 K": 0.131, "150 K": 0.137, "200 K": 0.14, "250 K": 0.142, "300 K": 0.142, "400 K": 0.143, "500 K": 0.144, "600 K": 0.144}}, "dielectric_response": {"method": "Perturbation theory in r²SCAN+rVV10 by our DFT code, on one shifted k-point, with the ions' part from the harmonic modes at Γ. One soft mode can dominate that part in a cell.", "known_error": "These weren't checked against measurements, and defect levels in a quenched cell's gap can inflate them. In 99 chalcogenide cells the electronic constant was a median 6% above that of a method in VASP, and the static one 9%. In this cell, the program warned that the k-points may be too few for this response.", "electronic_dielectric_constant": 11.5, "static_dielectric_constant": 22.1, "mean_born_charges_e": {"Ge": 2.32, "Se": -1.66, "Te": -0.95}}, "run_times": ["r²SCAN+rVV10 relaxation, perturbation theory with a field and Allen–Feldman sums in our DFT code (100 atoms): 1,253 s on 16 vCPUs (AMD EPYC)."]}